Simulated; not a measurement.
{"formula": "CsZnPS4", "space_group": "P2_1/m", "property": "Bader charges", "method": {"name": "r²SCAN+rVV10, with Bader's analysis of the density", "program": "our DFT code", "known_error": "In our tests on over 100 crystals, our DFT code's and VASP's mean charges of an element differed by 0.01 e in the median, and by about 0.3 e at most, in perchlorates, where our DFT code's match a calculation with all the electrons."}, "notes": ["Sites are numbered by element in the order of the structure's list, and are given only where an element's atoms differ by 0.05 e or more.", "A Bader charge is not an oxidation state: in a salt it's usually smaller, and in an alloy it also counts how the atoms share the space.", "Our own script averages the atoms' charges, and gives any maximum of the density on a bond between two like atoms of a non-metal or metalloid to those atoms.", "The remaining notes are on the crystal's structure and ground state.", "The gap in r²SCAN+rVV10 is typically 20 to 30% too narrow, by our tests."], "values": {"mean_charges_e": {"Cs": 0.85, "Zn": 0.97, "P": 1.56, "S": -0.85}, "charges_of_unlike_sites_e": {"S1": -0.92, "S2": -0.8, "S3": -0.83}, "mean_basin_volumes_Å3": {"Cs": 37.2, "Zn": 13.8, "P": 10.2, "S": 31.4}}, "structure": {"cell": {"a": 5.825, "b": 7.275, "c": 9.285, "beta": 108.27}, "sites": [["Cs", "2e", 0.2058, 0.25, 0.3829], ["Zn", "2e", 0.6537, 0.25, 0.822], ["P", "2e", 0.1458, 0.25, 0.7963], ["S", "2e", 0.8272, 0.25, 0.6179], ["S", "2e", 1.0389, 0.25, 0.986], ["S", "4f", 0.3528, 0.0252, 0.786]], "relaxed_in": "r²SCAN+rVV10", "starting_structure": "a calculated one from the Alexandria database"}, "ground_state": {"method": "r²SCAN+rVV10", "program": "our DFT code", "energy_above_hull_meV_per_atom": 52, "magnetic_order": "none"}, "run_times": {"this_property": ["Our DFT code, r²SCAN+rVV10 single point with Bader charges (14 atoms, 120 k-points): 23 s on 16 vCPUs (Intel Xeon)."]}}